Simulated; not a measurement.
{"formula": "CaLaPdAu", "space_group": "Amm2", "property": "surface energy and work function", "of": {"face": "(1 0 0)", "terminations": ["CaPd, with LaAu at 2.25 Å beneath it as cut", "LaAu, with CaPd at 2.25 Å beneath it as cut"]}, "method": {"name": "r²SCAN on a slab", "program": "dft", "known_error": "In our r²SCAN tests, work functions were 0.2 eV too low on average and up to 0.7 (37 faces of 16 crystals), and five elements' mean surface energies within 21% of measurement; compounds' are untested."}, "notes": ["The surface stress is rough: in our test on one face of a metal, it went from 0.8 to 1.9 N/m with the mesh and the thickness.", "The cut breaks 8.8 Ca–Au (3.08 Å), 8.8 La–Pd (3.07 Å) and 4.4 Pd–Au (2.94 Å) bonds per nm², for the two new faces together.", "The slab's two sides differ, so its energy and stress are their means, and any pair of numbers is in the order of the terminations.", "The slab is bare and stoichiometric. A learned potential (PET-OMat) chose its cut and starting positions, from which r²SCAN relaxed it, with its middle held. A reconstruction may have been missed, and no other thickness was tried.", "The values leave out spin–orbit coupling."], "values": {"mean_surface_energy_J_per_m2": 0.92, "work_function_eV": [2.97, 3.01], "mean_tensile_surface_stress_averaged_over_directions_N_per_m": 0.8, "outer_atoms_move_out_from_slab_middle_A": [{"Ca": 0.0, "Pd": -0.23}, {"La": -0.13, "Au": -0.1}]}, "structure": {"cell": {"a": 4.5, "b": 4.017, "c": 11.274}, "sites": [["Ca", "2a", 0, 0, 0], ["La", "2b", 0.5, 0, 0.2746], ["Pd", "2a", 0, 0, 0.7241], ["Au", "2b", 0.5, 0, 0.5561]], "relaxed_in": "r²SCAN", "starting_structure": "a calculated one from the Alexandria database", "slab": {"atoms": 12, "thickness_A": 13.5, "surface_cell": {"a": 4.02, "b": 5.98, "gamma": 109.6}}}, "ground_state": {"method": "r²SCAN", "program": "dft", "energy_above_hull_meV_per_atom": 3, "magnetic_order": "none"}, "notes_on_the_results": {"notes": ["Another cut of this face gives 1.0 J/m²."]}, "run_times": {"this_property": ["The learned potential PET-OMat, first guess at the structure, which DFT may not use (4 atoms): 8 s on 4 vCPUs (AMD EPYC).", "The learned potential PET-OMat, screening and relaxations of candidate slabs, 3 runs (at most 112 atoms): from 34 s (1 face) to 2.0 min (13 faces) on 16 vCPUs (AMD EPYC), summing to 3.3 min.", "r²SCAN relaxation in a fixed cell, 5 runs (cell with vacuum): from 21 s (12 atoms, 81 k-points, 4 steps) to 3.0 min (32 atoms, 36 k-points, 5 steps) on 16 vCPUs (Intel Xeon), summing to 7.6 min.", "r²SCAN single point, 7 runs: from 39 s (8 atoms, 1,050 k-points) to 2.1 min (32 atoms, 65 k-points, cell with vacuum) on 16 vCPUs (Intel Xeon), summing to 8.0 min.", "r²SCAN single point, 3 runs (4 atoms): from 63 s (2,940 k-points) to 92 s (2,340 k-points) on 4 vCPUs (Intel Xeon), summing to 4.0 min.", "Together these used 5.3 vCPU-hours.", "These runs were for 5 cuts of its faces together."]}}